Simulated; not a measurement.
{"formula": "RbBiGeS4", "space_group": "P2_1/c", "property": "an insulator's quasiparticle gap, as photoemission measures it", "method": {"name": "a repeat of G₀W₀, starting from the crystal as relaxed in r²SCAN+rVV10", "program": "VASP 6.6.1", "settings": {"start": "r²SCAN"}, "as_run": ["VASP couldn't repeat G₀W₀ from r²SCAN. Its runs for the basis gave no result. GW on this cell needed more memory than we give it."], "the_first_calculation_in_general": "One step of many-body perturbation theory corrects a starting functional's band edges for screened exchange and correlation. Excitons, phonons and spin–orbit coupling, which usually lower absorption edges, are left out. Started from r²SCAN it averaged 0.1 eV above 24 simple solids' measured gaps, and started from HSE06 0.3, scattering by 0.2. From r²SCAN, shallow filled d levels left gaps too narrow, by 1.4 eV in CuCl and 0.5 in ZnO, probably partly because our basis is incomplete. Our DFT code calculates the quasiparticle levels. Our own scripts extrapolate them in plane waves and k-points, interpolate the corrections onto the crystal's denser bands, and for heavy atoms may estimate spin–orbit coupling from its effect in r²SCAN."}, "values": {}, "structure": {"cell": {"a": 6.57, "b": 6.784, "c": 17.804, "beta": 108.32}, "sites": [["Rb", "4e", 0.225, 0.2505, 0.466], ["Bi", "4e", 0.2626, 0.2052, 0.2205], ["Ge", "4e", 0.2936, 0.7306, 0.8413], ["S", "4e", 0.0859, 0.7527, 0.4167], ["S", "4e", 0.0858, 0.6734, 0.7174], ["S", "4e", 0.4735, 0.5124, 0.1355], ["S", "4e", 0.5025, 0.0037, 0.1445]], "relaxed_in": "r²SCAN+rVV10", "starting_structure": "a measured one from the Crystallography Open Database"}, "notes_on_the_results": {"notes": ["VASP couldn't repeat G₀W₀ from r²SCAN. Its runs for the basis gave no result. GW on this cell needed more memory than we give it.", "On its main run's k-points VASP gives 3.66 eV and our DFT code 3.63. VASP's figure is set aside, since the two codes' PAW files differ in so small a basis."]}, "run_times": {"this_calculation": ["VASP, G₀W₀@r²SCAN quasiparticle energies with their ground state, 2 runs (28 atoms, 2 k-points): 37 min (1,980 bands, 105 eV screening cutoff) and 47 min (1,860 bands, 100 eV screening cutoff) on 60 vCPUs.", "VASP, G₀W₀@r²SCAN quasiparticle energies with their ground state, out of memory (28 atoms, 2 k-points, 165 eV screening cutoff): 5.1 min on 60 vCPUs (Intel Xeon).", "Together these used 89 vCPU-hours."]}}